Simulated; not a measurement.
{"property": "capture of carriers at a defect's level", "host": "wurtzite AlN", "formula": "AlN", "space_group": "P6_3mc", "defect": "vanadium (V, which isn't a vacancy) on a site of Al", "symbol": "V_Al", "level": "(+1/0)", "series": ["Capture at the levels of V_Al in wurtzite AlN", "Capture at the (+1/0) level of V_Al in wurtzite AlN, alone and with a neighbouring defect", "Capture at the (+1/0) level of defects on a site of Al in wurtzite AlN", "Capture at the (+1/0) level of V on a cation's site, in several hosts"], "method": "Every value is calculated by DFT, and not measured, in our plane-wave PAW DFT code. Each is under its method's name: the screened hybrid HSE06; DD-r²SCAN, which is r²SCAN with a share of 1/ε∞ = 0.236 of unscreened exact exchange; the middle-range hybrid HISS; or plain r²SCAN, whose gap is too narrow. The cell has 160 sites, on r²SCAN's lattice, with one mean-value k-point and smooth cutoffs centred on 480 eV (HSE06 and HISS) and 510 eV (DD-r²SCAN and r²SCAN). Each charge's start came from a search of many sites, shapes and spins in r²SCAN and HSE06. HSE06 relaxed those starts. To find two states that a downhill path joins, one charge's structure is then given the other charge and relaxed. Each method relaxed both states at those spins, and followed each along the line through the minima, with closed shells kept unpolarised. Lower electronic states were searched for at both minima's structures, and not at the other points. The points take a looser SCF tolerance than the default, which moved a test's energy by under 0.2 meV. Where the carrier leaves its orbital on the defect, the difference of the two curves is extended as a straight line. Levels have Kumagai and Oba's correction (Phys. Rev. B 89, 195205), and count from that method's own band edges. The ions beyond the cell are added, as a second vibration that a point charge displaces, to the relaxation energies, Huang–Rhys factors, light, barriers and cross-sections. Cross-sections follow Alkauskas, Yan and Van de Walle (Phys. Rev. B 90, 075202), on each method's anharmonic curves. All take HSE06's electron–phonon coupling with the bands within 26 meV of the edge, uncorrected for the cell's charge, and a point charge's Sommerfeld factor at HSE06's harmonic mean mass. That analysis is by our own code. There is no spin–orbit coupling, dispersion term, vibrational entropy or narrowing of the gap by vibrations.", "lab_check": {"result": "This kind missed most of the marks that were set before it was compared with measurements. Only its levels passed. The figures are HSE06's, mostly for Si, Ge and GaN, and no gate oxide or silicon nitride was checked.", "levels": "Passed in HSE06 and DD-r²SCAN, and missed in the other two. 55 of 57 were found, and missed by 0.13 eV on average (10% of the gap), and by up to 0.67. DD-r²SCAN's missed by 0.13, HISS's by 0.18 and r²SCAN's by 0.28. Differences within a host missed by 0.14 eV, which is 90% of their mean size, though those over 0.2 eV had the right sign in 93% of pairs. The only three in oxides (Ga₂O₃ and ZnO) were all about 0.4 eV too shallow (34 to 71% of their depth). HSE06's gaps of GaN and AlN are 8% too narrow, and the other hybrids' 5 to 16% too wide. Oxides' gaps may be further off.", "relaxation_energies": "Missed. 20 were too large by 0.17 eV on average (53% of the measured mean), as an offset and not a factor, and the other hybrids' were larger still. In GaN about 0.07 eV of that comes from how the measured ones are defined. Changes within a host were good to 28%, and those over 0.1 eV had the right sign in 96% of pairs. Ten phonon energies were 37% too low, largely as they leave out the ions beyond the cell.", "light": "Missed. All 16 energies were too low, by 0.45 eV on average (17%; DD-r²SCAN's missed by 12% and HISS's by 11%) and by up to 1.3 in ZnO, though changes over 0.2 eV within a host all had the right sign. Ten widths in GaN were within 11% on average, but their order was unreliable.", "cross_sections": "Missed badly. 30 of 44 got a value. The 16 that release under three times their relaxation energy were off by a median factor of 10, and by up to 10⁵. The other 14 were off by a median factor of about 6,000, and by up to 10¹⁰ or more, nearly all too low, as were all 7 at attractive centres.", "barriers": "Missed. The cross-sections' own had a value for only 11, which missed by 0.02 eV on average, or as much as their size. Of the 16 classical barriers on the curves, 8 were under 0.1 eV, and the rest were 0.12 to 2.3 eV. So a high barrier or a small cross-section here doesn't show that the real capture is slow."}, "known_error": "A random sample, of 69 levels of 25 defects, was repeated in HSE06 in a cell about twice as large, at one k-point. In gaps over 2 eV the levels moved by 0.3% of the gap on average, the relaxation energies by 1.5% of their mean and the barriers by 5% of theirs. In narrower gaps those were 1.3%, 7% and 27%, the last mostly in a few cases. Cross-sections typically moved under twofold, but at worst by over 10⁵ (in Ge). By the later, fuller set of those repeats, about one in nine distances between the minima, and one in seven Huang–Rhys factors, moved by 10% or more. Searching 26 crossings in all coordinates changed their barriers by about 20% of their mean, and lowered 5 by over 0.1 eV. In a small cell, VASP's HSE06 repeated 172 sums of the two relaxation energies to 0.3% of their mean in the wider gaps, and to 0.5% in the narrower. In one more it ended in another electronic state, and was 55% higher. A barrier that rests on an extended curve is rough. Searching 47 defects again, with three times the random moves, found a state that was over 0.1 eV lower at 5 of their 154 stable charges (3%), all in oxides.", "definitions": "Q is the mass-weighted distance along the straight line from the higher charge's minimum (x = 0) to the lower's (x = 1). A charge's relaxation energy is its energy at the other's structure above its own minimum. Its phonon energy is from the cell's curvature along Q about that minimum, and its Huang–Rhys factor counts the phonons in its relaxation. A barrier on the curves is the least classical energy at which the two states meet, with the carrier at its band's edge. Tunnelling or a crossing off the line can make a real activation energy far lower, and a repulsive centre's field adds to it. Marcus's is (released − λ)²/4λ, for the mean relaxation energy λ, where the two are within twofold. A capture is inverted if it releases more than the final charge's relaxation energy. Light's energies are vertical ones, between the level and that band's edge. They're given where they lie in the gap and both charges keep the carrier on the defect, and don't show that it glows. A width is at half height, for a Gaussian. It takes one vibration along the line for all those in the cell, and so is narrower than they would give wherever soft and stiff ones both take part. A cross-section is for direct capture by many phonons alone, into one final structure, and is the coefficient over √(3kT/m), with the density-of-states mass. It leaves out capture through excited or hydrogen-like states, other vibrations, Auger capture and light, so a real one can be far larger. The carrier is taken to be in its band, though many oxides trap holes by themselves. A host's atom between the sites, with an empty site beside it, has sometimes just swung aside by about 1 Å, with its bonds whole. A small v is a vacancy.", "band_gap_eV": {"HSE06": 5.59, "DD-r²SCAN": 6.65, "HISS": 6.62, "r²SCAN": 4.91}, "level_above_valence_band_eV": {"HSE06": 2.3, "DD-r²SCAN": 2.55, "HISS": 2.4, "r²SCAN": 2.01}, "distance_between_the_minima_u½Å": {"HSE06": 0.87, "DD-r²SCAN": 0.9, "HISS": 0.92, "r²SCAN": 0.84}, "longest_move_of_an_atom_Å": {"HSE06": 0.09, "DD-r²SCAN": 0.1, "HISS": 0.1, "r²SCAN": 0.09}, "part_of_each_relaxation_energy_from_ions_beyond_the_cell_eV": 0.2, "states": [{"charge": 1, "net_spin_μB": 1, "structure_in_HSE06": "One V lies on a 4-fold site of Al, with 4 N at 1.86 to 1.91 Å.", "relaxation_energy_eV": {"HSE06": 0.82, "DD-r²SCAN": 0.86, "HISS": 0.91, "r²SCAN": 0.75}, "phonon_energy_meV": {"HSE06": 85, "DD-r²SCAN": 86, "HISS": 87, "r²SCAN": 84}, "Huang_Rhys_factor": {"HSE06": 9.0, "DD-r²SCAN": 9.5, "HISS": 9.9, "r²SCAN": 8.3}}, {"charge": 0, "net_spin_μB": 2, "relaxation_energy_eV": {"HSE06": 0.83, "DD-r²SCAN": 0.88, "HISS": 0.93, "r²SCAN": 0.76}, "phonon_energy_meV": {"HSE06": 81, "DD-r²SCAN": 82, "HISS": 83, "r²SCAN": 80}, "Huang_Rhys_factor": {"HSE06": 9.5, "DD-r²SCAN": 10.0, "HISS": 11.0, "r²SCAN": 8.7}}], "electron_capture": {"reaction": "V_Al(+1) + e⁻ → V_Al(0)", "centre": "attractive", "energy_released_eV": {"HSE06": 3.29, "DD-r²SCAN": 4.1, "HISS": 4.22, "r²SCAN": 2.9}, "barrier_on_the_curves_eV": {"DD-r²SCAN": "over 2.5", "HISS": "over 2.5"}, "Marcus's_barrier_eV": {"HSE06": 1.85, "DD-r²SCAN": "over 2.5", "HISS": "over 2.5", "r²SCAN": 1.53}, "emitted_light_eV": {"HSE06": 2.46, "DD-r²SCAN": 3.22, "HISS": 3.29, "r²SCAN": 2.14}, "its_width_at_0_K_eV": {"HSE06": 0.65, "DD-r²SCAN": 0.67, "HISS": 0.69, "r²SCAN": 0.62}, "absorbed_light_that_frees_the_carrier_eV": {"HSE06": 4.11, "DD-r²SCAN": 4.96, "HISS": 5.13, "r²SCAN": 3.65}, "doubts_on_the_cross_section": "In HSE06 the capture releases over three times its relaxation energy, where one vibration gives far too little, and other routes usually take over. The coupling is that of one of several orbitals of nearly the same energy, so the carrier's own may differ. An attractive centre often captures much faster through its hydrogen-like states.", "direct_multiphonon_cross_section_at_300_K_cm²": {"HSE06": "under 1e-24", "DD-r²SCAN": "under 1e-24", "HISS": "under 1e-24", "r²SCAN": 1.5e-24}, "in_HSE06": {"coupling_eV_per_u½Å": 0.0026, "coupling_taken_at": "V_Al(0)", "Sommerfeld_factor_at_300_K": 11.0}}, "hole_capture": {"reaction": "V_Al(0) + h⁺ → V_Al(+1)", "centre": "neutral", "energy_released_eV": {"HSE06": 2.3, "DD-r²SCAN": 2.55, "HISS": 2.4, "r²SCAN": 2.01}, "Marcus's_barrier_eV": {"HSE06": 0.66, "DD-r²SCAN": 0.81, "HISS": 0.59, "r²SCAN": 0.52}, "emitted_light_eV": {"HSE06": 1.48, "DD-r²SCAN": 1.69, "HISS": 1.48, "r²SCAN": 1.26}, "its_width_at_0_K_eV": {"HSE06": 0.63, "DD-r²SCAN": 0.64, "HISS": 0.66, "r²SCAN": 0.6}, "absorbed_light_that_frees_the_carrier_eV": {"HSE06": 3.13, "DD-r²SCAN": 3.43, "HISS": 3.32, "r²SCAN": 2.77}, "doubts_on_the_cross_section": "The coupling along the line is very weak, as it is where symmetry forbids it, so other vibrations, or a band just past the edge, may carry the capture. With the coupling at V_Al(0) instead, HSE06 gives 6.8e-23 cm².", "direct_multiphonon_cross_section_at_300_K_cm²": {"HSE06": 7.8e-22, "DD-r²SCAN": 9.8e-23, "HISS": 1.5e-21, "r²SCAN": 5e-21}, "its_range_among_the_hybrids_in_decades": 1.2, "in_HSE06": {"coupling_eV_per_u½Å": 0.0022, "coupling_taken_at": "V_Al(+1)", "Sommerfeld_factor_at_300_K": 1.0, "coefficient_at_300_K_cm³_per_s": 7.2e-15, "cross_section_cm²": {"150 K": 7.7e-22, "450 K": 1.3e-21}, "its_activation_energy_near_300_K_eV": 0.02}}, "agreement_between_methods": {"the_level_lies": {"in the gap's lower half": "HSE06, DD-r²SCAN, HISS and r²SCAN"}, "the_lower_barrier_on_the_curves_is": {"the hole's": "HSE06, DD-r²SCAN, HISS and r²SCAN"}, "the_electron's_capture_is": {"inverted": "HSE06, DD-r²SCAN, HISS and r²SCAN"}, "the_hole's_capture_is": {"inverted": "HSE06, DD-r²SCAN, HISS and r²SCAN"}, "range_of_λ_among_the_hybrids_as_percent_of_its_mean": 11}, "atoms_in_HSE06": {"orbital_that_takes_the_carrier": "By Löwdin's projections at x = 0.5 and one k-point, which can make like atoms differ, it has 80% on V1 (mostly d), and 0% on the half of the atoms that is furthest from the defect.", "bonds_and_near_distances_that_change_most_Å_from_+1_to_0": ["N4–V1 1.906 → 2.005", "N1–V1 1.864 → 1.962", "N2–V1 1.882 → 1.962", "N3–V1 1.884 → 1.964", "Al1–N1 1.956 → 1.890", "Al2–N2 1.933 → 1.877"], "columns": "atom | place at x = 0, in Å from the defect's middle | move to x = 1, in Å | moments at x = 0 and 1, in μB | Bader charges likewise", "nearest_atoms": ["V1 | 0.00 0.00 0.00 | 0.01 -0.01 -0.01 | 0.91 1.76 | 1.95 1.73", "N1 | -1.55 0.89 -0.52 | -0.07 0.04 -0.04 | 0.00 0.03 | -2.15 -2.29", "N2 | 1.57 0.87 -0.55 | 0.07 0.06 -0.01 | 0.01 0.03 | -2.17 -2.29", "N3 | 0.03 -1.80 -0.55 | -0.02 -0.09 -0.01 | 0.01 0.03 | -2.17 -2.29", "N4 | 0.00 0.00 1.91 | 0.01 -0.01 0.09 | 0.01 0.03 | -2.18 -2.31", "Al1 | -1.55 0.90 -2.48 | -0.01 0.01 0.02 | 0.00 0.01 | 2.48 2.48", "Al2 | 1.57 2.71 0.06 | 0.01 -0.01 0.00 | 0.00 0.01 | 2.48 2.48"]}, "curves_in_HSE06": {"columns": "x | Q in u½Å | the cell's energy in eV above its own minimum, of V_Al(+1) | of V_Al(0). Brackets mark a point that the curve leaves out, as one charge's electrons are changing their state there or before it, and a dash one that wasn't obtained.", "points": ["-1.85 | -1.62 | 2.616 | 5.558", "-1.39 | -1.21 | 1.414 | 3.818", "-0.93 | -0.81 | 0.613 | 2.445", "-0.47 | -0.41 | 0.149 | 1.382", "0.00 | 0.00 | 0.000 | 0.630", "0.25 | 0.22 | 0.041 | 0.350", "0.50 | 0.44 | 0.160 | 0.154", "0.75 | 0.66 | 0.355 | 0.038", "1.00 | 0.87 | 0.620 | 0.000", "1.48 | 1.29 | 1.310 | 0.134", "2.58 | 2.25 | (3.633) | 1.389", "3.18 | 2.78 | – | 2.588"]}, "host_crystal": {"primitive_cell_Å": ["3.1071 0.0000 0.0000", "-1.5536 2.6908 0.0000", "0.0000 0.0000 4.9789"], "supercell_matrix": [[-4, 0, 0], [1, -2, 2], [2, 5, 0]], "nearest_image_Å": 12.4, "means_over_directions_in_r²SCAN": {"optical_permittivity": 4.24, "static_permittivity": 8.23, "mean_longitudinal_optical_phonon_meV": 113}, "masses_of_one_band_and_valley_in_HSE06": {"electron": {"density_of_states": 0.3, "harmonic_mean": 0.3}, "hole": {"density_of_states": 1.6, "harmonic_mean": 0.64}}}, "run_times": ["HSE06 relaxation and search for lower electronic states in our DFT code, 3 runs (160 atoms): 18 to 31 s each on one H100.", "HSE06 in our DFT code: both charges' relaxations, the points of both curves, and the searches for lower electronic states (160 atoms): 160 s on one H100.", "HSE06 relaxation of the perfect supercell, and band edges in the primitive cell, in our DFT code (160 atoms): 16 s on one H200.", "HSE06 electron–phonon couplings with the band edges in our DFT code (160 atoms): 118 s on one H100.", "DD-r²SCAN in our DFT code: both charges' relaxations, the points of both curves, and the searches for lower electronic states (160 atoms): 195 s on one H100.", "DD-r²SCAN relaxation of the perfect supercell, and band edges in the primitive cell, in our DFT code (160 atoms): 17 s on one H200.", "HISS in our DFT code: both charges' relaxations, the points of both curves, and the searches for lower electronic states (160 atoms): 198 s on one H100.", "HISS relaxation of the perfect supercell, and band edges in the primitive cell, in our DFT code (160 atoms): 34 s on one H200.", "r²SCAN in our DFT code: both charges' relaxations, the points of both curves, and the searches for lower electronic states (160 atoms): 731 s on 32 vCPUs (AMD EPYC 9755).", "r²SCAN relaxation of the perfect supercell, and band edges in the primitive cell, in our DFT code (160 atoms): 12 s on one H200."]}